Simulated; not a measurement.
{"formula": "Nb2VRh5", "space_group": "Pbam", "property": "altermagnetism and spin splitting", "method": {"name": "r²SCAN", "program": "dft", "known_error": "Its classing of a given order agreed with a second analysis for all 137 antiferromagnets in our tests, so it is as sure as the calculated order and structure."}, "notes": ["The remaining notes are on the crystal's structure and ground state.", "r²SCAN can give a metal moments that are too large, or that the real one lacks, and can choose the wrong order."], "values": {"is_altermagnet": false, "largest_spin_moment_within_a_sphere_μB": 1.39, "best_other_order_less_best_altermagnet_meV_per_magnetic_atom": -14}, "structure": {"cell": {"a": 5.487, "b": 10.951, "c": 3.895}, "sites": [["Nb", "4g", 0.2155, 0.3658, 0], ["V", "2b", 0, 0, 0.5], ["Rh", "2d", 0, 0.5, 0.5], ["Rh", "4g", 0.2242, 0.1168, 0], ["Rh", "4h", 0.0304, 0.7528, 0.5]], "relaxed_in": "r²SCAN", "starting_structure": "a calculated one from the Alexandria database"}, "ground_state": {"method": "r²SCAN", "program": "dft", "energy_above_hull_meV_per_atom": 11, "magnetic_order": "antiferromagnetic"}, "notes_on_the_results": {"notes": ["In the calculated order, spins are opposed in all of the V–V pairs at 3.90 Å and in all at 5.49 Å. The real crystal's pattern can be another.", "It isn't an altermagnet, since a translation takes one spin's atoms to the other's, which makes the two spins' bands the same at every k-point. Of the orders that were searched, the best altermagnet lies 14 meV per V higher. That compares the best order of each sort on the structure and k-points of the search's rougher runs, and so leaves out what each gains by relaxing."]}}